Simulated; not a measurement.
{"formula": "Sr2Ta2O7", "space_group": "Fd-3m", "property": "band gap under pressure", "method": {"name": "r²SCAN, from cells of slightly less and more volume with the shape and atoms relaxed, at 0 K", "program": "dft", "known_error": "In our tests of r²SCAN on nine mostly stiff crystals without moments, the gap's dE/d ln V was on average 1.0 eV from the measured one and its dE/dP 7 meV per GPa, though a soft crystal's error per GPa can be many times that."}, "notes": ["The slopes leave out spin–orbit coupling, which can change them.", "The remaining notes are on the crystal's structure and ground state.", "The gap in r²SCAN is typically 20 to 30% too narrow, by our tests."], "caution": "Some of these results are doubtful; see the notes after them.", "structure": {"origin_choice": 2, "cell": {"a": 10.64}, "sites": [["Sr", "16c", 0, 0, 0], ["Ta", "16d", 0.5, 0.5, 0.5], ["O", "8a", 0.125, 0.125, 0.125], ["O", "48f", 0.4378, 0.125, 0.125]], "relaxed_in": "r²SCAN", "starting_structure": "a guess, made by putting other elements into another crystal's structure, and relaxing or resizing it with learned potentials"}, "values": {"gap_slope_with_pressure_meV_per_GPa": 3.1, "gap_slope_with_log_volume_eV": -0.52, "least_direct_gap_slope_with_log_volume_eV": -0.52, "hydrostatic_bulk_modulus_GPa": 168}, "ground_state": {"method": "r²SCAN", "program": "dft", "energy_above_hull_meV_per_atom": 56, "band_gap_eV": 2.07, "band_gap_with_spin_orbit_eV": 2.01, "magnetic_order": "none"}, "notes_on_the_results": {"notes": ["With 2% less and more volume (steps of 0.02 in ln V), and the shape and atoms relaxed, the pressure changes by +3.48 and −3.22 GPa, which is a bulk modulus of 168 GPa.", "The r²SCAN gap changes by +9 meV when squeezed and by −12 meV when stretched, so dE/d ln V is −0.52 eV and dE/dP is 3.1 meV per GPa.", "The gap stays direct, so the least direct gap has nearly the same slope.", "A slope of under 1 eV in the volume is within the method's error, so even its sign is unsure.", "The remaining notes are on the crystal's structure and ground state.", "The crystal lies 56 meV per atom above another structure of this formula, one from the Materials Project in space group Cmc2_1."]}, "run_times": {"this_property": ["r²SCAN relaxation in a fixed cell, 3 runs (22 atoms, 5×5×5 k-mesh): from 5 s to 9 s (both of those: 3 steps) on 16 vCPUs (AMD EPYC), summing to 20 s.", "r²SCAN single point with band energies, 3 runs (22 atoms, 3×3×3 k-mesh, bands at 8 k-points): 7 to 8 s each on 4 vCPUs (AMD EPYC), summing to 23 s.", "Together these used 6.9 vCPU-minutes."]}}